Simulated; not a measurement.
{"formula": "Tb2Ni2Sn", "space_group": "P4/mbm", "property": "Mössbauer parameters", "of": {"nucleus": "119Sn"}, "method": {"name": "r²SCAN", "program": "our DFT code", "known_error": "In our tests its isomer shifts missed 27 measured ones by 0.12 mm/s on average, and its splittings were typically a quarter off, and too large for tin(II)."}, "notes": ["The parameters are for atoms at rest. Velocities are for the γ ray of 23.87 keV. The splitting has the sign of eQVzz, for the excited level's tabulated quadrupole moment Q of −132 mb (Stone, IAEA, INDC(NDS)-0833, 2021).", "The isomer shift is against CaSnO₃ or SnO₂, from the density at the nucleus by a straight line that is fitted to the measured shifts of 27 sites. How well it ranks similar crystals hasn't been tested. Any hyperfine field from the 4f moments of Tb is left out.", "Spin–orbit coupling is left out, which can move the gradients at and beside Sn. In our tests it moved some heavy elements' by next to nothing, and Bi's in Bi₂Se₃ by over half.", "The remaining notes are on the crystal's structure and ground state.", "A real form can lie above another if it is made at high pressure or temperature. DFT can also misrank two forms, as r²SCAN puts rutile above anatase, and hcp Co above bcc.", "Tb is calculated as trivalent, with its 4f electrons held in the core, so their moment and levels are left out. Its PAW file is pslibrary's, regenerated with an added f projector that was set by agreement with VASP.", "The ground state's values with spin–orbit coupling are our DFT code's without it, plus the changes that VASP finds in r²SCAN, since our DFT code can't add it with our PAW files that hold 4f electrons in the core."], "caution": "The crystal's structure or ground state is in some doubt; see the notes after the results.", "structure": {"cell": {"a": 7.328, "c": 3.673}, "sites": [["Tb", "4g", 0.1758, 0.6758, 0], ["Ni", "4h", 0.381, 0.881, 0.5], ["Sn", "2b", 0, 0, 0.5]], "relaxed_in": "r²SCAN", "starting_structure": "a calculated one from the Materials Project"}, "values": {"sites": {"Sn": {"isomer_shift_mm_per_s": 1.76, "quadrupole_splitting_mm_per_s": -0.8, "Vzz_1e21_V_per_m2": 9.71, "asymmetry": 0, "Vzz_axis": "along c"}}}, "ground_state": {"method": "r²SCAN", "program": "our DFT code", "energy_above_hull_meV_per_atom": 21, "magnetic_order_without_4f_moments": "none"}, "notes_on_the_results": {"notes": ["By Löwdin's projections, Sn's valence shell holds 1.36 s and 3.07 p electrons, of which the p orbital along the axis of Vzz holds 0.92 electrons, and the two across it 1.08 each on average. These counts move charge from anions to cations, so they compare only between sites with like neighbours, and to about 0.03 electron. In our tests an imbalance of under 0.2 electron followed the gradient poorly. In a few test crystals an s electron was worth about +3.6 mm/s of shift, and a p electron −0.4.", "The remaining notes are on the crystal's structure and ground state.", "Another structure of this formula, one from the Materials Project in space group Immm, lies 8 meV per atom below the crystal."]}, "run_times": {"this_property": ["Our DFT code, r²SCAN single point with electric field gradients (10 atoms, 1,920 k-points): 24 s on 16 vCPUs (AMD EPYC).", "Our DFT code, r²SCAN single point with electric field gradients (10 atoms, 864 k-points): 42 s on 4 vCPUs (AMD EPYC).", "Our DFT code, r²SCAN single point (10 atoms, 448 k-points): 36 s on 4 vCPUs (AMD EPYC).", "Together these used 12 vCPU-minutes."]}}